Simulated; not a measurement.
{"formula": "Li2Sr2AsP", "space_group": "P-6m2", "property": "spin–orbit splittings at the band edges", "method": {"name": "r²SCAN with spin–orbit coupling", "program": "dft", "known_error": "In our tests on 11 semiconductors with no atom heavier than tellurium, r²SCAN's split-off energies were typically 5% under the measured ones (in Carrier and Wei, arXiv:cond-mat/0403409), while its gaps are usually too narrow, and its spin splittings have had only one test against measurement (Sakano et al., arXiv:1205.3005)."}, "notes": ["The bands, and so the gap, were made self-consistent with spin–orbit coupling, with no atom moved.", "The remaining notes are on the crystal's structure and ground state.", "The gap in r²SCAN is typically 20 to 30% too narrow, by our tests."], "structure": {"cell": {"a": 4.43, "c": 8.113}, "sites": [["Li", "1a", 0, 0, 0], ["Li", "1d", "1/3", "2/3", 0.5], ["Sr", "2i", "2/3", "1/3", 0.2465], ["As", "1b", 0, 0, 0.5], ["P", "1c", "1/3", "2/3", 0]], "relaxed_in": "r²SCAN", "starting_structure": "a calculated one from the Open Quantum Materials Database"}, "values": {"r²SCAN_gap_without_the_coupling_eV": 1.68, "r²SCAN_gap_with_the_coupling_eV": 1.62, "valence_top_at": "Γ", "conduction_bottom_at": "M", "valence_split_off_energy_eV": 0.18, "valence_spin_splitting_meV": 0, "valence_spin_splitting_coefficient_α_eV_Å": "under 0.05", "conduction_spin_splitting_meV": 0, "conduction_spin_splitting_coefficient_α_eV_Å": "under 0.05"}, "ground_state": {"method": "r²SCAN", "program": "dft", "energy_above_hull_meV_per_atom": 3, "magnetic_order": "none"}, "notes_on_the_results": {"notes": ["Without the coupling, the valence edge at Γ has three levels within 38 meV. With it, the second pair of levels there lies 28 meV lower than the first, and the third 197 meV lower. That fits one threefold level which the crystal field has split, with a split-off energy of 181 meV, though the levels' orbitals weren't examined.", "Without the coupling, the conduction edge isn't a threefold level that lies clear of the other bands, so it gets no split-off energy.", "Spins at the valence edge: the band's two branches lie within 1 meV of each other. Near Γ they have no splitting that is linear in k, or one with a coefficient under 0.05 eV Å.", "Spins at the conduction edge: the band's two branches lie within 1 meV of each other. Near M they have no splitting that is linear in k, or one with a coefficient under 0.05 eV Å. The fit gives about 0.008, which is too small to be resolved here."]}, "run_times": {"this_property": ["r²SCAN+SOC single point with band energies (6 atoms, 75 k-points, with a search for the band edges over many further k-points): 8 s on 16 vCPUs (AMD EPYC)."]}}